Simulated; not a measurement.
{"formula": "RuOF2", "space_group": "P2_1", "property": "magnetic ground state among collinear orders", "method": {"name": "r²SCAN", "program": "dft", "known_error": "On insulators without a U in our tests, it told rightly whether a magnet has a net moment or is an antiferromagnet in 124 of 135, missed measured ordered moments by 0.4 μB on average, and gave an order to 9 of 22 that really have none. Its competing phases and elements may have used any of our builds. Put on one zero, their energies agreed within 0.13 meV per atom in nine of ten, but about one magnetic run in fifty ended in another state."}, "notes": ["The moments are spins alone, and a site's is that within a sphere whose radius is about 0.4 of its atom's shortest bond. That holds only a third to three quarters of a 4d or 5d ion's spin.", "A label such as Ru1 counts that element's sites, in the structure's order."], "caution": "Some of these results are doubtful; see the notes after them.", "structure": {"cell": {"a": 4.796, "b": 7.172, "c": 5.422, "beta": 100.87}, "sites": [["Ru", "2a", -0.0001, 0, 0.1961], ["Ru", "2a", 0.4712, 0.2014, 0.5834], ["O", "2a", 0.2135, 0.301, 0.7497], ["O", "2a", 0.3249, 0.9401, 0.4465], ["F", "2a", 0.1871, 0.6145, 0.5414], ["F", "2a", 0.2045, 0.9442, 0.9467], ["F", "2a", 0.2363, 0.2438, 0.2438], ["F", "2a", 0.2998, 0.6133, 0.0879]], "relaxed_in": "r²SCAN", "starting_structure": "a calculated one from the Open Quantum Materials Database"}, "values": {"magnetic_order": "antiferromagnetic", "kind_of_order_is_decided_in_this_method": true, "net_moment_μB_per_formula_unit": 0.0, "site_moments_μB": {"Ru1": [0.72, -0.72], "Ru2": [0.71, -0.71], "O1": [0.07, -0.07], "F2": [0.08, -0.08], "F4": [0.04, -0.04]}, "list_of_orders": [{"order": "the ground state's order (spins opposed in all of the Ru1–Ru2 pairs at 3.13 Å, all at 3.36 Å, all at 3.48 Å, none of the Ru2–Ru2 pairs at 3.72 Å, all of the Ru1–Ru2 pairs at 3.86 Å and none at 4.05 Å)", "energy_meV_per_magnetic_atom": -2.9}, {"order": "spins opposed in all of the Ru1–Ru2 pairs at 3.13 Å, all at 3.36 Å, all at 3.48 Å, none of the Ru2–Ru2 pairs at 3.72 Å, all of the Ru1–Ru2 pairs at 3.86 Å and all at 4.05 Å", "energy_meV_per_magnetic_atom": 0}, {"order": "spins opposed in none of the Ru1–Ru2 pairs at 3.13 Å, all at 3.36 Å, all at 3.48 Å, all of the Ru2–Ru2 pairs at 3.72 Å, none of the Ru1–Ru2 pairs at 3.86 Å and none at 4.05 Å", "energy_meV_per_magnetic_atom": 3.5}]}, "ground_state": {"method": "r²SCAN", "program": "dft", "energy_above_hull_meV_per_atom": 91}, "notes_on_the_results": {"notes": ["By their coarse meshes of k-points, the list's energies can be several meV off.", "Another structure of this formula, one from OQMD in space group Immm, lies 70 meV per atom below the crystal.", "Spins are opposed in all of the Ru1–Ru2 pairs at 3.13 Å and in all at 3.36 Å. The pairs that O or F bridges at over 140° are Ru–O–Ru at 3.48 Å (148°), all opposed; Ru–F–Ru at 3.86 Å (152°), all opposed; and Ru–F–Ru at 4.05 Å (166°), all parallel.", "This is the lowest state found from 18 collinear starts. The list's distances and energies, per Ru, are from rougher runs with fewer k-points, on the structure relaxed from parallel spins. With the full k-points, and relaxed only where that promised a gain, this state lies 2.7 meV per Ru below the state that parallel spins led to. Relaxing this order promised next to no gain, so its structure is the one to which the parallel start relaxed. Some spins of a parallel start turned over by themselves, so there is no relaxed parallel state to compare with. The list leaves out further states, from +6.1 up.", "Without a U, the gap in r²SCAN of a compound with moments on an open d shell can be several times too narrow.", "The ground state leaves out spin–orbit coupling, which is strong on Ru, and can change or remove the moments, and with them the order and any gap."]}}